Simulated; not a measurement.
{"formula": "LuVO4", "space_group": "I4_1/a", "property": "point defect", "of": {"defect": "Sm on Lu's site"}, "method": {"name": "HSE06 supercell at one k-point, with the atoms held where r²SCAN left them after a search in PBEsol, and corrected for its size, with the 4f electrons of Sm held in the core, as many as Sm³⁺ has", "program": "VASP 6.6.1, with our DFT code for the band gap and the permittivities, and pydefect 0.10.1 for the correction", "known_error": "This sort of defect wasn't checked systematically, but donors' levels deeper than 0.1 eV were 0.3 eV from measured ones on average, and anion vacancies' 0.5 eV; any level at which the 4f shell of Sm gains or loses an electron is missing, and so is any charge that needs one."}, "notes": ["Charges from +2 to −2 were calculated, in a supercell of 60 atoms whose images lie 9.6 Å apart. There, at one mean-value k-point, away from Γ, VASP relaxed 17 defect structures with PBEsol, and then, with r²SCAN, the best at each charge that the defect held. A relaxation stops, often at its first step in the second functional, once it is predicted to gain under 4 meV more in the first or 8 meV in the second, and that gain is counted. One that runs out of steps may have up to 50 meV left. The size correction (after Kumagai and Oba) uses a static permittivity of 12.2 to 17.7 by axis.", "The 4f electrons of Sm are held in the core, so any band edge, level or trapping that they would bring is left out.", "An electron that might trap itself beside it wasn't sought. This Sm has no valence electron left to give once the defect's charge is 0, so at +2 the further holes are on the host's atoms. Only the nearest neighbours are listed, so longer bonds may be left out.", "In such a compound of V, HSE06's gap may be too wide as well as too narrow, and the levels' depths err with it.", "The remaining notes are on the crystal's structure and ground state.", "A real form can lie above another if it is made at high pressure or temperature. DFT can also misrank two forms, as r²SCAN puts rutile above anatase, and hcp Co above bcc.", "In our tests on thirteen oxides of pentavalent V, the gap in r²SCAN was from 13% narrower than the measured one to 30% wider, and more often wider."], "caution": "Some of these results are doubtful; see the notes after them.", "structure": {"origin_choice": 2, "cell": {"a": 4.97, "c": 10.991}, "sites": [["Lu", "4a", 0, 0.25, 0.125], ["V", "4b", 0, 0.25, 0.625], ["O", "16f", 0.1502, 0.006, 0.2938]], "relaxed_in": "r²SCAN", "starting_structure": "a calculated one from the Materials Project"}, "values": {"host_band_gap_eV": 4.17, "stable_charges": null, "transition_levels": [{"charges": "+2/0", "above_valence_band_eV": null, "below_conduction_band_eV": null}]}, "ground_state": {"method": "r²SCAN", "program": "our DFT code", "energy_above_hull_meV_per_atom": 21, "magnetic_order": "none"}, "notes_on_the_results": {"notes": ["VASP then ran HSE06 on three of the defect's structures and on the perfect cell, with the atoms held. Those are the states that were stable in r²SCAN or might become so, and the hybrid hasn't tested any other charge. The valence-band top is the perfect cell's highest level, moved by r²SCAN's step from its k-point to the true top, and the gap of 4.2 eV is HSE06's by our DFT code.", "The study in r²SCAN has these doubts. At a charge of +2, but for the move of the valence-band top to HSE06's, holes are bound hardly more deeply than in the perfect crystal, if at all, and may lie on the host. So that charge isn't counted. Whether a charge more positive than 0 is stable isn't known, since that turns on an energy that this method can't give. The hybrid ran only on its structures, so a level beside a charge of +2 isn't settled here either.", "As the Fermi level rises through the gap, the defect's charge seems to go from +2 to 0. (+2/0) isn't settled, and came out 0.54 eV above the valence-band top and 3.63 eV below the conduction-band bottom. It takes more than one electron at once (negative U), and there the charge +1 lies 0.25 eV higher. No negative state was found to be stable in the gap.", "Counting from the valence-band top, the study from r²SCAN's energies, in the same gap, has (+2/0) at 0.42 eV. Not all of that study's levels are settled.", "At a charge of 0, it has 8 O at 2.38 Å, where Lu had 8 O at 2.30 to 2.34 Å. At a charge of +2, it has 8 O at 2.31 to 2.45 Å, where Lu had 8 O at 2.30 to 2.34 Å, and one O atom has moved 1.0 Å off its site, and two O have formed a bond of 1.50 Å.", "At a charge of +2, HSE06 leaves a force of 1.6 eV/Å, net of any in the perfect cell, on an atom, so that state might gain up to some tenths of an eV by relaxing.", "The remaining notes are on the crystal's structure and ground state.", "The crystal's relaxation began in space group C2/c with 12 atoms in the primitive cell, and ended within 0.03 Å of the higher symmetry of space group I4_1/a.", "The crystal lies 21 meV per atom above another structure of this formula, a measured one (COD 9013518) in space group I4_1/amd."]}, "run_times": {"this_property": ["Our DFT code, r²SCAN single point (12 atoms, 75 k-points): 6 s on 4 vCPUs (AMD EPYC).", "Our DFT code, HSE06 single point with band energies (12 atoms, 75 k-points, bands at 2 k-points): 39 s on 16 vCPUs (AMD EPYC).", "Our DFT code, r²SCAN single point with band energies (12 atoms, 128 k-points, bands at 4 k-points): 9 s on 4 vCPUs (AMD EPYC).", "Our DFT code, r²SCAN DFPT Γ-point phonons, permittivity and Born charges with their ground state (12 atoms, 128 k-points, further k-points of its own for the field's response): 24 s on 16 vCPUs (AMD EPYC).", "pydefect, finite-size charge corrections, 21 runs: 2 to 3 s each on 4 vCPUs, summing to 45 s.", "Its runs, timed or not, include those on the perfect crystal, and the semilocal search for the defect's structures."]}}